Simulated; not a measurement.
{"formula": "C8H4Cl12CuN6", "space_group": "P-1", "property": "effective masses", "method": {"name": "r²SCAN+rVV10 without spin–orbit coupling or phonons, as the bare bands' conductivity masses, averaged over each edge's carriers at 300 K", "program": "The DFT code and BoltzTraP2 26.3.1"}, "notes": ["A carrier's mass is the harmonic mean over directions.", "The distance to the next band is the least at one k-point, among the states within 0.1 eV of the edge.", "A density-of-states mass is that of one band with both spins which would hold as many carriers.", "The moments are held in their order, which a real crystal may have lost at 300 K. Another order, even of nearly the same energy, can halve or double a heavy mass.", "Values are capped at 50 mₑ. A heavier mass is only rough, and the interpolation's noise can make it far too light.", "Coordinates of k are in the reciprocal axes of the conventional cell.", "The remaining notes are on the crystal's structure and ground state.", "Without a U, the gap in r²SCAN+rVV10 of a compound with moments on an open d shell can be several times too narrow.", "r²SCAN+rVV10 can choose the wrong magnetic order, or give one to a crystal that really has none."], "caution": "Some of these results are doubtful; see the notes after them.", "structure": {"cell": {"a": 5.884, "b": 8.946, "c": 10.676, "alpha": 98.54, "beta": 99.18, "gamma": 103.54}, "sites": [["Cu", "1a", 0, 0, 0], ["C", "2i", 0.1482, 0.7469, 0.6576], ["C", "2i", 0.17, 0.8743, 0.7777], ["C", "2i", 0.3979, 0.1205, 0.8825], ["C", "2i", 0.4095, 0.7383, 0.1369], ["N", "2i", 0.0217, 0.8505, 0.8551], ["N", "2i", 0.3038, 0.1322, 0.9846], ["N", "2i", 0.3425, 0.0021, 0.7828], ["H", "2i", 0.0935, 0.2582, 0.1689], ["H", "2i", 0.3833, 0.2331, 0.0501], ["Cl", "2i", 0.028, 0.8154, 0.5206], ["Cl", "2i", 0.0456, 0.4365, 0.3362], ["Cl", "2i", 0.1776, 0.7992, 0.1997], ["Cl", "2i", 0.2821, 0.5985, -0.0088], ["Cl", "2i", 0.4337, 0.7187, 0.6451], ["Cl", "2i", 0.441, 0.352, 0.7486]], "relaxed_in": "r²SCAN+rVV10", "starting_structure": "a measured one from the Crystallography Open Database"}, "values": {"electron_mass_mₑ": "over 50", "electron_masses_by_direction_mₑ": {"at 13° from [10−1]": 42, "at 22° from [101]": "over 50", "at 9° from b": "over 50"}, "electron_density_of_states_mass_mₑ": 10, "effective_density_of_conduction_states_at_300_K_per_cm3": 8.4e+20, "conduction_bottom_at": "zone-boundary point k = (0.5, 0, 0)", "distance_to_the_next_conduction_band_of_its_spin_eV": 0.73, "distance_to_the_conduction_bottom_of_the_other_spin_eV": 0.67, "hole_mass_mₑ": "over 50", "hole_masses_by_direction_mₑ": {"at 8° from [10−1]": 42, "at 17° from the normal to the ac plane": "over 50", "at 28° from [1−11]": "over 50"}, "hole_density_of_states_mass_mₑ": 13, "effective_density_of_valence_states_at_300_K_per_cm3": 1.1e+21, "valence_top_at": "Γ", "distance_to_the_next_valence_band_of_its_spin_eV": 0.85, "distance_to_the_valence_top_of_the_other_spin_eV": 0.67}, "ground_state": {"method": "r²SCAN+rVV10", "program": "dft", "energy_above_hull_meV_per_atom": 197, "magnetic_order": "ferromagnetic", "kind_of_order_is_decided_in_this_method": false}, "notes_on_the_results": {"notes": ["Electrons, whose edge lies at the zone-boundary point k = (0.5, 0, 0): 42.0 mₑ at 13° from [10−1], 180 at 22° from [101] and 540 at 9° from b, with a harmonic mean of 96. Their density-of-states mass, that of one band with both spins which would hold as many carriers as all their valleys do, is 10.4 mₑ. At the edge's own wavevector, the next band of its spin lies 0.80 eV higher. Among the states within 0.1 eV of the edge, that vertical distance falls to about 0.73 eV. The other spin's edge lies about 0.67 eV higher.", "Holes, whose edge lies at Γ: 41.8 mₑ at 8° from [10−1], 170 at 17° from the normal to the ac plane and 690 at 28° from [1−11], with a harmonic mean of 96. Their density-of-states mass, that of one band with both spins which would hold as many carriers as all their valleys do, is 12.6 mₑ. At the edge's own wavevector, the next band of its spin lies 0.85 eV lower. Among the states within 0.1 eV of the edge, that vertical distance is no smaller. The other spin's edge lies about 0.67 eV lower.", "HSE06 puts the conduction bottom at zone-boundary point k = (−0.5, 0.5, 0.5), so the electrons' masses may differ from these.", "HSE06 puts the valence top at zone-boundary point k = (−0.5, 0.5, 0.5), so the holes' masses may differ from these.", "The gap of these bands, 1.76 eV, is well under HSE06's, 3.84, but HSE06 can overstate the gaps of such compounds, so either may be the nearer.", "The remaining notes are on the crystal's structure and ground state.", "The magnetic order is undecided, since the lowest states are too close to rank with confidence."], "on_the_method": {"known_error": "We have no test on magnets or on crystals of molecules or on bands as narrow as its electrons' and holes', whose masses depend strongly on the functional, and whose real carriers often hop as small polarons."}}, "run_times": {"this_property": ["r²SCAN+rVV10 single point with band energies, 4 runs (31 atoms, 84 k-points, spin-polarised): from 39 s (bands at 58 k-points) to 1.9 min (bands at 320 k-points) on 16 vCPUs, summing to 4.9 min.", "BoltzTraP2, band interpolation and Boltzmann transport (31 atoms, 2 bands, 58 irreducible k-points): 3 s on 4 vCPUs (Intel Xeon).", "Together these used 78 vCPU-minutes."]}}